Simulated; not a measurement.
{"formula": "Ba4TiP4", "space_group": "P-43n", "property": "orbital make-up of the electronic states", "method": {"name": "r²SCAN+rVV10, with Löwdin's projections of the states", "program": "our DFT code", "known_error": "In our tests on 61 crystals, our DFT code and VASP agreed within 0.05 eV on a centre and 1 point on a share nine times in ten, but another choice of orbitals often changes a share by 10 to 60% of itself, and typically moves a centre by 0.1 eV, or by 0.3 for an early metal's d and 0.7 for a metal's p."}, "notes": ["Our DFT code projects the states on free atoms' orbitals, made orthogonal by Löwdin's method, and our own script averages over energy, so counts and shares are approximate.", "A shell's centre is the mean energy of the middle 80% of its filled states, over all its element's atoms, and its marks are the means around their 10% and 90% points. Its count includes its share of the bonds, so a formally empty shell has one too.", "Energies are from the valence-band top, and states are counted down to −17 eV. A shell may have gaps between its marks, so its centre is a mean and needn't be a level. Weight in a distant band can pull a mark far out, and the centre too.", "The shares of the highest filled and the lowest empty state are means over any states that are degenerate with them. Those within 0.3 eV can differ, since a flatter band nearby can outweigh that state.", "The rest of the states lies in shells that aren't named, such as most elements' outer s, or in no orbital, as between the atoms. Most metals' empty p shells aren't projected on, so their neighbours' counts and shares take in part of that weight.", "The empty d shell of Ba is projected on for the shares, and not for the counts.", "The d shell of Ba is wide enough to take in part of the neighbours' states, so its weight in the filled states can be too high.", "These states are calculated without spin–orbit coupling, which would split Ba 5p.", "The remaining notes are on the crystal's structure and ground state.", "The gap in r²SCAN+rVV10 is typically 20 to 30% too narrow, by our tests."], "values": {"filled_shells": {"Ba 5p": {"electrons_per_atom": 6.0, "centre_eV": -12.94, "lower_mark_eV": -13.2, "upper_mark_eV": -12.5}, "Ti 3d": {"electrons_per_atom": 2.8, "centre_eV": -1.46, "lower_mark_eV": null, "upper_mark_eV": -0.9}, "P 3p": {"electrons_per_atom": 4.6, "centre_eV": -1.2, "lower_mark_eV": -2.1, "upper_mark_eV": -0.3}}, "shares_within_0.3_eV_of_the_valence_band_top_percent": {"P 3p": 78, "Ba 5d": 16, "Ti 3d": 1, "the rest": 5}, "shares_within_0.3_eV_of_the_conduction_band_bottom_percent": {"Ba 5d": 63, "Ti 3d": 24, "P 3p": 6, "the rest": 6}, "shares_of_the_highest_filled_state_percent": {"P 3p": 82, "Ba 5d": 13, "the rest": 5}, "shares_of_the_lowest_empty_state_percent": {"Ba 5d": 73, "Ti 3d": 16, "P 3p": 5, "the rest": 6}}, "structure": {"cell": {"a": 13.169}, "sites": [["Ba", "8e", 0.1493, 0.1493, 0.1493], ["Ba", "24i", 0.0911, 0.3508, 0.8634], ["Ti", "2a", 0, 0, 0], ["Ti", "6c", 0.25, 0.5, 0], ["P", "8e", 0.3952, 0.3952, 0.3952], ["P", "24i", 0.1039, 0.3501, 0.6109]], "relaxed_in": "r²SCAN+rVV10", "starting_structure": "a measured one from the Crystallography Open Database"}, "ground_state": {"method": "r²SCAN+rVV10", "program": "our DFT code", "energy_above_hull_meV_per_atom": 0, "magnetic_order": "none"}, "notes_on_the_results": {"notes": ["Part of Ti 3d lies far down, among the s bands, which pull its lower mark down to −4.8 eV, so that isn't given as a value.", "The highest energy at which Ba 5p holds most of the states is −12.68 eV, and the next band begins 3.40 eV above that."]}, "run_times": {"this_property": ["Our DFT code, r²SCAN+rVV10 single point with density of states, 2 runs (72 atoms, 3×3×3 k-mesh, 5×5×5 k-mesh for the density of states): 11 to 12 min each on 16 vCPUs (AMD EPYC).", "Of these, the runs added for the analysis of the shells (methods run: r²SCAN+rVV10) used 3.1 vCPU-hours.", "Of these, the runs added for the analysis of the band edges (methods run: r²SCAN+rVV10) used 3.0 vCPU-hours.", "A calculation may also rest on runs that weren't added for it."]}}